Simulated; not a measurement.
{"formula": "Ca2MgRh5B2", "space_group": "P4/mbm", "property": "Bader charges", "method": {"name": "r²SCAN, with Bader's analysis of the density", "program": "our DFT code", "known_error": "In our tests on over 100 crystals, our DFT code's and VASP's mean charges of an element differed by 0.01 e in the median, and by about 0.3 e at most, in perchlorates, where our DFT code's match a calculation with all the electrons."}, "notes": ["Sites are numbered by element in the order of the structure's list, and are given only where an element's atoms differ by 0.05 e or more.", "A Bader charge is not an oxidation state: in a salt it's usually smaller, and in an alloy it also counts how the atoms share the space.", "Our own script averages the atoms' charges, and gives any maximum of the density on a bond between two like atoms of a non-metal or metalloid to those atoms.", "Electrons between the atoms, as in an electride, count as an atom's unless the density has a maximum there."], "values": {"mean_charges_e": {"Ca": 1.31, "Mg": 1.55, "Rh": -0.82, "B": -0.03}, "charges_of_unlike_sites_e": {"Rh1": -0.4, "Rh2": -0.93}, "mean_basin_volumes_Å3": {"Ca": 11.4, "Mg": 5.6, "Rh": 20.0, "B": 7.6}}, "structure": {"cell": {"a": 9.768, "c": 3.007}, "sites": [["Ca", "4g", 0.1771, 0.6771, 0], ["Mg", "2a", 0, 0, 0], ["Rh", "2c", 0, 0.5, 0.5], ["Rh", "8j", 0.0697, 0.2264, 0.5], ["B", "4g", 0.3772, 0.8772, 0]], "relaxed_in": "r²SCAN", "starting_structure": "a calculated one from the Alexandria database"}, "ground_state": {"method": "r²SCAN", "program": "our DFT code", "energy_above_hull_meV_per_atom": 0, "magnetic_order": "none"}, "run_times": {"this_property": ["Our DFT code, r²SCAN single point with Bader charges (20 atoms, 324 k-points): 22 s on 16 vCPUs (Intel Xeon)."]}}